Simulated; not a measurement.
{"formula": "Ba2Mg7H18", "space_group": "P-1", "property": "relaxed structure and formation energy", "method": {"name": "r²SCAN", "program": "dft", "known_error": "On compounds other than oxides and halides in our tests, it missed measured formation enthalpies by 0.06 eV per atom and volumes by 1.6% on average. Its competing phases and elements may have used any of our builds. Put on one zero, their energies agreed within 0.13 meV per atom in nine of ten, but about one magnetic run in fifty ended in another state."}, "notes": ["A learned potential took the relaxation's first steps, and DFT finished it. No distortion of lower symmetry was looked for, except any that an order of spins or orbitals brings, so the crystal may be unstable against one.", "The hull is built from a list of measured and predicted phases of these elements, in the same method. Most of those were relaxed by a learned potential and then loosely by DFT, which in a few left the potential's cell as it was.", "The formation energy leaves out zero-point energy, which matters with so much hydrogen.", "A label such as Mg1 counts that element's sites, in the structure's order.", "The formation energy is relative to bcc Ba, hcp Mg and H₂ molecules.", "Our list of phases has no other structure of this formula, so none was compared.", "The gap in r²SCAN is typically 20 to 30% too narrow, by our tests."], "values": {"formation_energy_eV_per_atom": -0.39, "energy_above_hull_meV_per_atom": 0, "cohesive_energy_eV_per_atom": 2.54, "band_gap_eV": 4.38, "gap_is_direct": false, "least_direct_gap_eV": 4.61, "density_g_per_cm3": 2.49, "volume_Å3_per_atom": 11.43, "magnetic_order": "none", "dimensions_of_bonding": 3, "is_polar": false, "nearest_neighbours_Å": {"Mg–H": 1.86, "Ba–H": 2.67}, "neighbours": {"Ba": "12 H at 2.67 to 2.88 Å [BaH₁₂ anticuboctahedron]", "Mg1, Mg2 and Mg3": "6 H at 1.86 to 2.03 Å [MgH₆ octahedron, angles 80 to 102°]", "Mg4": "6 H at 1.87 to 2.06 Å [MgH₆ octahedron, uneven bonds, angles 74 to 105°]", "H1 and H3": "2 Mg at 1.90 to 1.93 Å (125 to 126° apart) and 2 Ba at 2.76 to 2.85 Å", "H2": "3 Mg (1 at 1.93, 1 at 1.97 and 1 at 2.01 Å)", "H4 and H9": "2 Mg at 1.86 to 1.93 Å (127 to 128° apart) and 1 Ba at 2.67 to 2.78 Å", "H5 and H8": "2 Mg at 1.94 to 2.00 Å (99 to 100° apart) and 2 Ba at 2.72 to 2.81 Å", "H6": "3 Mg (1 at 1.96, 1 at 1.98 and 1 at 2.03 Å) and 1 Ba at 2.88 Å", "H7": "3 Mg (1 at 1.97, 1 at 2.05 and 1 at 2.06 Å) and 1 Ba at 2.86 Å"}, "shortest_distances_of_other_pairs_Å": {"Mg–Mg": 2.99, "Ba–Mg": 3.49}, "lowest_mixture_of_other_formulas": [{"formula": "Ba2Mg3H10", "space_group": "C2/m", "share_of_atoms": 0.556, "formation_energy_eV_per_atom": -0.469, "structure_is_from": "the Materials Project"}, {"formula": "MgH2", "space_group": "P4_2/mnm", "share_of_atoms": 0.444, "formation_energy_eV_per_atom": -0.265, "structure_is_from": "the Materials Project"}], "energy_above_that_mixture_meV_per_atom": -11}, "structure": {"cell": {"a": 6.814, "b": 7.018, "c": 7.246, "alpha": 94.03, "beta": 92.49, "gamma": 116.35}, "sites": [["Ba", "2i", 0.3155, 0.687, 0.1315], ["Mg", "1a", 0, 0, 0], ["Mg", "2i", 0.1763, 0.3764, 0.6919], ["Mg", "2i", 0.1865, 0.8651, 0.6759], ["Mg", "2i", 0.3915, 0.2665, 0.3766], ["H", "2i", 0.0752, 0.2801, 0.9241], ["H", "2i", 0.0969, 0.1336, 0.2574], ["H", "2i", 0.0998, 0.599, 0.7812], ["H", "2i", 0.107, 0.7732, 0.4246], ["H", "2i", 0.2752, 0.0026, 0.9369], ["H", "2i", 0.2953, 0.1731, 0.6196], ["H", "2i", 0.3244, 0.5109, 0.4742], ["H", "2i", 0.471, 0.5559, 0.818], ["H", "2i", 0.4916, 0.9237, 0.6831]], "relaxed_in": "r²SCAN", "before_relaxation": {"source": "a guess, made by putting other elements into another crystal's structure, and relaxing or resizing it with learned potentials", "space_group": "P-1", "cell": {"a": 6.799, "b": 7.008, "c": 7.232, "alpha": 93.97, "beta": 92.79, "gamma": 116.3}, "sites": [["Ba", "2i", 0.3161, 0.6885, 0.1311], ["Mg", "1a", 0, 0, 0], ["Mg", "2i", 0.1772, 0.3755, 0.6909], ["Mg", "2i", 0.185, 0.8641, 0.6756], ["Mg", "2i", 0.393, 0.2666, 0.376], ["H", "2i", 0.0779, 0.2801, 0.9246], ["H", "2i", 0.0976, 0.1328, 0.2583], ["H", "2i", 0.1011, 0.5991, 0.7793], ["H", "2i", 0.1091, 0.7756, 0.4234], ["H", "2i", 0.2744, 0.0015, 0.9379], ["H", "2i", 0.2978, 0.1727, 0.6203], ["H", "2i", 0.3236, 0.5103, 0.4733], ["H", "2i", 0.473, 0.5554, 0.818], ["H", "2i", 0.4895, 0.9214, 0.685]]}}, "notes_on_the_results": {"notes": ["Through its 12 H, Ba shares faces with 1 Ba and 3 Mg, edges with 2 Ba and 5 Mg, and corners with 7 Mg. Through its 6 H, each Mg shares faces with 0 to 2 Ba, edges with 1 to 2 Ba and 1 to 3 Mg, and corners with 1 to 4 Ba and 4 to 6 Mg (Mg–H–Mg 122 to 133°).", "The relaxed crystal is itself among the listed phases, one built by analogy with a form of Ba₂Zn₇F₁₈.", "No moments survive from a start with parallel spins.", "The band gap is indirect, from the zone-boundary point k = (0, 0, 0.5) to a point near k = (−0.41, 0.05, 0.44). The least direct gap lies at a point near k = (0.17, −0.39, 0.43). Here k is in the reciprocal axes of the conventional cell."]}, "run_times": {"relaxation_and_ground_state": ["The learned potential PET-MAD, first guess at the structure, which DFT may not use (27 atoms): 20 s on 4 vCPUs (AMD EPYC).", "r²SCAN single point, 2 runs (27 atoms): 6 s (36 k-points, spin-polarised) and 9 s (144 k-points) on 16 vCPUs (AMD EPYC).", "r²SCAN relaxation (27 atoms, 36 k-points, 5 steps): 7 s on 16 vCPUs (AMD EPYC).", "r²SCAN single point with band energies, 3 runs (27 atoms, 36 k-points): from 7 s (bands at 106 k-points) to 20 s (bands at 45 k-points) on 16 vCPUs, summing to 39 s.", "Together these used 18 vCPU-minutes."]}}